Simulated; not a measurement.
{"material": "amorphous Si₀.₉Zr₀.₁O₁.₂₂N₀.₅₂ on 4H-SiC", "family": "amorphous insulators on GaN and silicon carbide", "design": {"channel": "4H-SiC", "host": "Si", "guest": "Zr", "share": 0.1, "nitrogen": 0.3}, "what": "one cell of amorphous Si₀.₉Zr₀.₁O₁.₂₂N₀.₅₂", "formula": "Zr4N22O51Si38", "method": "Quenched from the melt with the learned potential PET-MAD, which also gave the vibrations, and relaxed with its cell in r²SCAN (our DFT code). The gap with vibrations is from one snapshot, so its difference from the gap at rest is noisy. A gap is at Γ. It passes over one filled level for every 20 anions, and up to as many empty ones that are spread over fewer than ten atoms. The optical permittivity is from r²SCAN in VASP.", "check_against_measurements": {"summary": "Barriers for holes were compared with 18 photoemission values from three groups, mostly of simple oxides on GaN. A change of insulator within one group's values was 0.63 eV off, against 1.03 eV for predicting no change, but among the metal oxides alone it was hardly better than predicting no change. Barriers for electrons failed the same check (1.6 eV off, no better than no change), and oxynitrides, the interface's own dipole and the other properties are unchecked.", "properties": {"barrier for holes": {"bar": "missed, with an error in a change of 0.63 eV, where 0.5 was allowed and predicting no change gives 1.03", "least_change_taken_as_resolved": "0.65 eV"}}, "failed": {"barrier for electrons": "an error in a change of 1.63 eV, against a bar of 0.50 and 1.60 for predicting no change"}}, "known_limit": "Against 12 measured cases on GaN and SiC, ten of this method's conduction edges were within about 0.8 eV, as often high as low. MgO's was about 3 eV too low, and that of an oxide of Al and Ti 1.5 eV too high. So a change in the barrier for electrons between insulators was no better than predicting none.", "caveats": ["By our own rule, a cell is partly crystallised if its cations' strongest Bragg peak is over half a perfect crystal's. Glassy ones have 0.15 to 0.4 of it, and some lie between.", "The hybrid's gaps of these glasses can miss those of real films by about 2 eV either way. Silica's is 9.9 eV against a measured 8.9 (Afanas'ev and Stesmans, 2000), and MgO's barriers on GaN are 2.3 eV for holes and 0.1 for electrons, against a measured 1.2 and 2.8 (Supardan and colleagues, 2019)."], "quench_ps": 13.8, "partly_crystallised": false, "density_g_cm3": 2.531, "optical_permittivity_zz": 2.667, "gap_ev": {"r2scan": 4.412, "hse06": 5.412, "dielectric_dependent_pbe0": 7.33, "dielectric_dependent_pbe0_with_vibrations": 7.158}, "cations": {"Si": {"anions_around": 3.947, "median_bond_angstrom": 1.646}, "Zr": {"anions_around": 5.75, "median_bond_angstrom": 2.068}}, "largest_force_left_ev_angstrom": 0.021, "structure_from_learned_potential": {"lattice_angstrom": [[11.962, 0.0, 0.0], [0.0, 11.962, 0.0], [0.0, 0.0, 11.962]], "sites_fractional": [["N", 0.1771, 0.9601, 0.7797], ["Si", 0.3991, 0.9049, 0.5203], ["N", 0.9994, 0.0947, 0.8838], ["N", 0.2207, 0.1606, 0.8951], ["Si", 0.1304, 0.0888, 0.8169], ["O", 0.8605, 0.7289, 0.8879], ["Zr", 0.6697, 0.0712, 0.9683], ["Zr", 0.0063, 0.6615, 0.8744], ["Si", 0.5605, 0.8572, 0.9481], ["O", 0.1686, 0.4932, 0.5181], ["O", 0.3973, 0.1761, 0.4156], ["Si", 0.8759, 0.4187, 0.9265], ["O", 0.4109, 0.2626, 0.2083], ["Si", 0.6526, 0.3442, 0.0654], ["O", 0.0415, 0.0359, 0.1125], ["O", 0.9357, 0.4949, 0.5568], ["Si", 0.8929, 0.8459, 0.3444], ["Si", 0.6958, 0.6769, 0.5652], ["N", 0.5925, 0.4659, 0.3899], ["Si", 0.1431, 0.7383, 0.0815], ["N", 0.8832, 0.8991, 0.4826], ["N", 0.632, 0.2653, 0.7303], ["O", 0.3625, 0.8556, 0.1716], ["O", 0.4528, 0.193, 0.6264], ["O", 0.6897, 0.6317, 0.2523], ["Si", 0.008, 0.9687, 0.4654], ["O", 0.7267, 0.065, 0.6124], ["N", 0.1342, 0.1303, 0.6728], ["Si", 0.7062, 0.7662, 0.2224], ["N", 0.0083, 0.1108, 0.4736], ["O", 0.7837, 0.6342, 0.6576], ["Si", 0.9272, 0.4413, 0.2856], ["N", 0.3857, 0.5768, 0.5025], ["O", 0.3399, 0.4639, 0.1974], ["O", 0.5411, 0.415, 0.1013], ["O", 0.4296, 0.6561, 0.2083], ["O", 0.1334, 0.8417, 0.1606], ["Si", 0.7021, 0.5477, 0.3563], ["Si", 0.3383, 0.9439, 0.2717], ["N", 0.3499, 0.3549, 0.0043], ["O", 0.2433, 0.6064, 0.3329], ["Si", 0.4344, 0.6575, 0.6122], ["Si", 0.9155, 0.6648, 0.1688], ["N", 0.4262, 0.6331, 0.7463], ["Si", 0.095, 0.9596, 0.2142], ["Si", 0.0356, 0.1928, 0.5916], ["Zr", 0.6854, 0.2944, 0.3528], ["O", 0.7228, 0.3262, 0.1761], ["O", 0.7016, 0.8688, 0.9614], ["O", 0.963, 0.3083, 0.2819], ["N", 0.8047, 0.7407, 0.1137], ["Si", 0.6833, 0.2828, 0.863], ["O", 0.6244, 0.261, 0.5052], ["O", 0.149, 0.7731, 0.9485], ["Si", 0.8211, 0.8095, 0.9892], ["Si", 0.0441, 0.4474, 0.4904], ["O", 0.5398, 0.8305, 0.8183], ["O", 0.0231, 0.4932, 0.3638], ["O", 0.589, 0.173, 0.2959], ["O", 0.7498, 0.632, 0.451], ["Si", 0.4133, 0.3732, 0.1284], ["Si", 0.9144, 0.6022, 0.6335], ["O", 0.95, 0.5183, 0.9623], ["Si", 0.4658, 0.771, 0.1478], ["Si", 0.196, 0.827, 0.8247], ["N", 0.6128, 0.2349, 0.9797], ["N", 0.1017, 0.9093, 0.5615], ["N", 0.0067, 0.935, 0.3221], ["O", 0.0179, 0.6823, 0.0763], ["O", 0.8015, 0.4495, 0.3443], ["O", 0.4955, 0.7584, 0.0161], ["Zr", 0.7211, 0.9436, 0.4916], ["O", 0.3286, 0.8196, 0.8395], ["Si", 0.6901, 0.1254, 0.7266], ["Si", 0.3106, 0.5928, 0.2166], ["N", 0.7387, 0.396, 0.9405], ["O", 0.2315, 0.6449, 0.1169], ["O", 0.5064, 0.9987, 0.5046], ["O", 0.9373, 0.7235, 0.2904], ["O", 0.425, 0.0429, 0.2477], ["Si", 0.5523, 0.2871, 0.6143], ["N", 0.0314, 0.3071, 0.5012], ["Si", 0.9489, 0.0315, 0.0098], ["Si", 0.2472, 0.594, 0.4687], ["O", 0.5333, 0.9772, 0.0024], ["Si", 0.4164, 0.1065, 0.5309], ["N", 0.7553, 0.86, 0.3161], ["Si", 0.0995, 0.7664, 0.6039], ["O", 0.2146, 0.0022, 0.2637], ["O", 0.572, 0.6129, 0.5677], ["N", 0.1154, 0.7436, 0.7448], ["O", 0.9255, 0.8982, 0.989], ["Si", 0.4555, 0.1658, 0.2914], ["O", 0.197, 0.7067, 0.5266], ["O", 0.9635, 0.5634, 0.7522], ["Si", 0.1882, 0.9997, 0.6373], ["O", 0.8219, 0.2112, 0.4014], ["O", 0.9381, 0.2123, 0.6868], ["O", 0.9803, 0.7062, 0.576], ["N", 0.3149, 0.0124, 0.5721], ["Si", 0.2907, 0.2539, 0.9487], ["O", 0.8265, 0.0785, 0.0409], ["N", 0.4211, 0.801, 0.6113], ["Si", 0.4301, 0.7707, 0.7644], ["O", 0.62, 0.0447, 0.8083], ["O", 0.5828, 0.8145, 0.1978], ["Si", 0.9554, 0.2309, 0.4014], ["O", 0.913, 0.528, 0.1821], ["O", 0.3603, 0.8779, 0.3907], ["N", 0.7805, 0.1729, 0.8348], ["Si", 0.5087, 0.5, 0.4964], ["O", 0.4971, 0.4088, 0.5959], ["O", 0.6702, 0.8079, 0.5664], ["Si", 0.9184, 0.1946, 0.8198], ["O", 0.9465, 0.3179, 0.8766]]}, "structure_after_r2scan": {"lattice_angstrom": [[11.912, 0.009, 0.365], [0.009, 12.027, 0.429], [0.365, 0.429, 11.733]], "sites_fractional": [["N", 0.1645, 0.9574, 0.7776], ["Si", 0.3993, 0.8991, 0.5149], ["N", 0.0062, 0.1092, 0.8813], ["N", 0.2381, 0.1564, 0.8705], ["Si", 0.1366, 0.0922, 0.8081], ["O", 0.8766, 0.7253, 0.9017], ["Zr", 0.6716, 0.0811, 0.9823], ["Zr", 0.0171, 0.6493, 0.8963], ["Si", 0.5728, 0.8671, 0.9371], ["O", 0.1555, 0.4885, 0.5281], ["O", 0.4054, 0.1739, 0.4149], ["Si", 0.8916, 0.4393, 0.8857], ["O", 0.4257, 0.2726, 0.2063], ["Si", 0.658, 0.3619, 0.0464], ["O", 0.0465, 0.0357, 0.1038], ["O", 0.9305, 0.4865, 0.5793], ["Si", 0.8878, 0.8507, 0.3528], ["Si", 0.6854, 0.6632, 0.5762], ["N", 0.581, 0.468, 0.3937], ["Si", 0.1449, 0.7402, 0.0876], ["N", 0.8778, 0.8995, 0.4909], ["N", 0.6369, 0.2628, 0.7234], ["O", 0.3678, 0.8616, 0.165], ["O", 0.4565, 0.1722, 0.633], ["O", 0.6903, 0.6429, 0.2651], ["Si", 0.0038, 0.9692, 0.4644], ["O", 0.7251, 0.0602, 0.6175], ["N", 0.1381, 0.1296, 0.6576], ["Si", 0.7037, 0.7787, 0.2337], ["N", 0.0118, 0.1118, 0.4619], ["O", 0.7667, 0.6187, 0.6741], ["Si", 0.9225, 0.4505, 0.2881], ["N", 0.374, 0.5717, 0.5247], ["O", 0.3415, 0.4664, 0.1798], ["O", 0.5395, 0.4297, 0.0692], ["O", 0.4322, 0.6585, 0.2099], ["O", 0.1351, 0.8427, 0.1608], ["Si", 0.696, 0.5462, 0.3659], ["Si", 0.3423, 0.948, 0.2627], ["N", 0.3457, 0.34, 0.0004], ["O", 0.2509, 0.5903, 0.3396], ["Si", 0.4265, 0.6494, 0.6283], ["Si", 0.9087, 0.678, 0.1807], ["N", 0.4275, 0.636, 0.7682], ["Si", 0.0982, 0.9603, 0.2096], ["Si", 0.037, 0.1882, 0.5783], ["Zr", 0.6851, 0.2929, 0.341], ["O", 0.7162, 0.3494, 0.1657], ["O", 0.7134, 0.8714, 0.9418], ["O", 0.9667, 0.3235, 0.2732], ["N", 0.8072, 0.7614, 0.122], ["Si", 0.6911, 0.2899, 0.8531], ["O", 0.6176, 0.2558, 0.4977], ["O", 0.1499, 0.7691, 0.9501], ["Si", 0.8293, 0.8188, 0.9857], ["Si", 0.0339, 0.4466, 0.4944], ["O", 0.5419, 0.8416, 0.8091], ["O", 0.0098, 0.5039, 0.3687], ["O", 0.5986, 0.1676, 0.2865], ["O", 0.747, 0.6173, 0.4641], ["Si", 0.4164, 0.377, 0.1114], ["Si", 0.8991, 0.5907, 0.6523], ["O", 0.9688, 0.498, 0.9726], ["Si", 0.4727, 0.7765, 0.147], ["Si", 0.1961, 0.8256, 0.8218], ["N", 0.619, 0.2448, 0.9804], ["N", 0.0959, 0.9063, 0.5618], ["N", 0.0051, 0.9365, 0.3217], ["O", 0.0191, 0.6849, 0.0864], ["O", 0.7941, 0.4457, 0.3525], ["O", 0.513, 0.7619, 0.0151], ["Zr", 0.7126, 0.9391, 0.5036], ["O", 0.3289, 0.8301, 0.835], ["Si", 0.6962, 0.1258, 0.7306], ["Si", 0.3164, 0.5894, 0.2155], ["N", 0.7506, 0.4045, 0.9155], ["O", 0.2342, 0.6486, 0.1223], ["O", 0.5111, 0.9911, 0.5014], ["O", 0.9313, 0.7293, 0.3017], ["O", 0.4267, 0.0515, 0.2382], ["Si", 0.5486, 0.2752, 0.6153], ["N", 0.0257, 0.3075, 0.4893], ["Si", 0.9523, 0.0357, 0.0065], ["Si", 0.2415, 0.5886, 0.4779], ["O", 0.5422, 0.9729, 0.0113], ["Si", 0.4211, 0.0981, 0.5327], ["N", 0.7498, 0.8651, 0.3283], ["Si", 0.0942, 0.7617, 0.6094], ["O", 0.2167, 0.0021, 0.254], ["O", 0.5611, 0.5992, 0.5789], ["N", 0.1233, 0.7349, 0.7494], ["O", 0.9341, 0.9065, 0.9757], ["Si", 0.4642, 0.1669, 0.2854], ["O", 0.1853, 0.7029, 0.5213], ["O", 0.93, 0.545, 0.7819], ["Si", 0.1818, 0.9954, 0.6306], ["O", 0.8219, 0.2088, 0.3896], ["O", 0.9336, 0.1984, 0.6733], ["O", 0.9719, 0.6985, 0.6035], ["N", 0.3148, 0.0033, 0.5677], ["Si", 0.2931, 0.243, 0.9414], ["O", 0.8281, 0.0743, 0.0495], ["N", 0.4186, 0.7925, 0.6102], ["Si", 0.4343, 0.7741, 0.7676], ["O", 0.6224, 0.0489, 0.8239], ["O", 0.58, 0.8221, 0.2067], ["Si", 0.9545, 0.234, 0.3919], ["O", 0.8996, 0.5436, 0.1879], ["O", 0.3641, 0.8786, 0.3855], ["N", 0.7838, 0.1753, 0.8351], ["Si", 0.4968, 0.4938, 0.5066], ["O", 0.4809, 0.3917, 0.6036], ["O", 0.6626, 0.7938, 0.5755], ["Si", 0.9222, 0.2026, 0.8105], ["O", 0.9523, 0.3296, 0.8387]]}, "run_times": ["r²SCAN and HSE06 on the channel's crystal in our DFT code (8 atoms): 8 s on 16 vCPUs (Intel Xeon).", "melt, quench and vibrations of the glass with PET-MAD, 6 runs (115 atoms): 2,120 to 2,953 s each on 4 vCPUs (AMD EPYC).", "r²SCAN relaxation of the glass in our DFT code, 5 runs (115 atoms): 186 to 619 s each on 16 vCPUs (Intel Xeon).", "levels of the glass in our DFT code, once with HSE06 and twice with dielectric-dependent PBE0, 5 runs (115 atoms): 243 to 343 s each on 16 vCPUs (Intel Xeon).", "r²SCAN relaxation of the glass in our DFT code, with no result: 742 s on 16 vCPUs (Intel Xeon).", "melt and quench of the insulator on the channel with PET-MAD, 10 runs (288 atoms): 856 to 1,780 s each on 16 vCPUs (AMD EPYC, Intel Xeon).", "r²SCAN relaxation of the stack in our DFT code, 10 runs (384 atoms): 138 to 563 s each on 16 vCPUs (AMD EPYC, Intel Xeon)."]}